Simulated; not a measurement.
{"formula": "MgAl2O4", "space_group": "R3m", "property": "orbital make-up of the electronic states", "method": {"name": "r²SCAN, with Löwdin's projections of the states", "program": "our DFT code", "known_error": "In our tests on 61 crystals, our DFT code and VASP agreed within 0.05 eV on a centre and 1 point on a share nine times in ten, but another choice of orbitals often changes a share by 10 to 60% of itself, and typically moves a centre by 0.1 eV, or by 0.3 for an early metal's d and 0.7 for a metal's p."}, "notes": ["Our DFT code projects the states on free atoms' orbitals, made orthogonal by Löwdin's method, and our own script averages over energy, so counts and shares are approximate.", "A shell's centre is the mean energy of the middle 80% of its filled states, over all its element's atoms, and its marks are the means around their 10% and 90% points. Its count includes its share of the bonds, so a formally empty shell has one too.", "What a shell has below the lowest energy that is counted, as in the 2s bands of N, O and F, is left out, so its count can be short.", "Energies are from the valence-band top, and states are counted down to −12 eV. A shell may have gaps between its marks, so its centre is a mean and needn't be a level. Weight in a distant band can pull a mark far out, and the centre too.", "The shares of the highest filled and the lowest empty state are means over any states that are degenerate with them. Those within 0.3 eV can differ, since a flatter band nearby can outweigh that state.", "The remaining notes are on the crystal's structure and ground state.", "The gap in r²SCAN is typically 20 to 30% too narrow, by our tests."], "caution": "Some of these results are doubtful; see the notes after them.", "structure": {"cell": {"a": 5.71, "c": 70.061}, "sites": [["Mg", "3a", 0, 0, 0], ["Mg", "3a", 0, 0, 0.0481], ["Mg", "3a", 0, 0, 0.1238], ["Mg", "3a", 0, 0, 0.1991], ["Mg", "3a", 0, 0, 0.2494], ["Mg", "3a", 0, 0, 0.4484], ["Mg", "3a", 0, 0, 0.5994], ["Mg", "3a", 0, 0, 0.6489], ["Mg", "3a", 0, 0, 0.7234], ["Mg", "3a", 0, 0, 0.8493], ["Al", "3a", 0, 0, 0.3243], ["Al", "3a", 0, 0, 0.4001], ["Al", "3a", 0, 0, 0.5247], ["Al", "3a", 0, 0, 0.7995], ["Al", "3a", 0, 0, 0.9245], ["Al", "9b", 0.167, 0.833, 0.5577], ["Al", "9b", 0.1667, 0.8333, 0.9577], ["Al", "9b", 0.1691, 0.8309, 0.1577], ["Al", "9b", 0.1694, 0.8306, 0.3573], ["Al", "9b", 0.1712, 0.8288, 0.7575], ["O", "3a", 0, 0, 0.0762], ["O", "3a", 0, 0, 0.1707], ["O", "3a", 0, 0, 0.2769], ["O", "3a", 0, 0, 0.3741], ["O", "3a", 0, 0, 0.4768], ["O", "3a", 0, 0, 0.5715], ["O", "3a", 0, 0, 0.6761], ["O", "3a", 0, 0, 0.7732], ["O", "3a", 0, 0, 0.8769], ["O", "3a", 0, 0, 0.9717], ["O", "9b", 0.1485, 0.8515, 0.3065], ["O", "9b", 0.1477, 0.8523, 0.5069], ["O", "9b", 0.1487, 0.8513, 0.9066], ["O", "9b", 0.1528, 0.8472, 0.1055], ["O", "9b", 0.1539, 0.8461, 0.7049], ["O", "9b", 0.1698, 0.8302, 0.8091], ["O", "9b", 0.1734, 0.8266, 0.4092], ["O", "9b", 0.1844, 0.8156, 0.2085], ["O", "9b", 0.1849, 0.8151, 0.6084], ["O", "9b", 0.1874, 0.8126, 0.0085]], "relaxed_in": "r²SCAN", "starting_structure": "a calculated one from the Materials Project"}, "values": {"filled_shells": {"Al 3p": {"electrons_per_atom": 0.7, "centre_eV": -3.8, "lower_mark_eV": -5.4, "upper_mark_eV": -1.8}, "O 2p": {"electrons_per_atom": 5.3, "centre_eV": -2.66, "lower_mark_eV": -5.3, "upper_mark_eV": -0.8}}, "shares_within_0.3_eV_of_the_valence_band_top_percent": {"O 2p": 98, "the rest": 2}, "shares_within_0.3_eV_of_the_conduction_band_bottom_percent": {"O 2p": 5, "Al 3p": 4, "the rest": 91}, "shares_of_the_highest_filled_state_percent": {"O 2p": 98, "the rest": 1}, "shares_of_the_lowest_empty_state_percent": {"O 2p": 2, "Al 3p": 2, "the rest": 96}}, "ground_state": {"method": "r²SCAN", "program": "our DFT code", "energy_above_hull_meV_per_atom": 16, "magnetic_order": "none"}, "notes_on_the_results": {"notes": ["The rest of the states lies in shells that aren't named, such as most elements' outer s, or in no orbital, as between the atoms. At the conduction-band bottom it is so large that the named shells are a poor description. Most metals' empty p shells aren't projected on, so their neighbours' counts and shares take in part of that weight.", "The remaining notes are on the crystal's structure and ground state.", "The crystal lies 16 meV per atom above another structure of this formula, a measured one (COD 9005807) in space group Fd-3m."]}, "run_times": {"this_property": ["Our DFT code, r²SCAN single point with density of states (70 atoms, 5×5×5 k-mesh, 11×11×11 k-mesh for the density of states): 18 min on 16 vCPUs (Intel Xeon)."]}}